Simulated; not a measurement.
{"formula": "KLiThBr6", "space_group": "P-31c", "property": "spin–orbit splittings at the band edges", "method": {"name": "r²SCAN with spin–orbit coupling", "program": "dft", "known_error": "In our tests on 11 semiconductors with no atom heavier than tellurium, r²SCAN's split-off energies were typically 5% under the measured ones (in Carrier and Wei, arXiv:cond-mat/0403409), while its gaps are usually too narrow, and its spin splittings have had only one test against measurement (Sakano et al., arXiv:1205.3005)."}, "notes": ["The bands, and so the gap, were made self-consistent with spin–orbit coupling, with no atom moved.", "The crystal has an inversion, which with time reversal keeps every level twofold, so no band's spins are split.", "The remaining notes are on the crystal's structure and ground state.", "The gap of a halide in r²SCAN+rVV10 is typically 25 to 35% too narrow, by our tests.", "With spin–orbit coupling a gap in r²SCAN+rVV10 is usually too narrow, so it needn't be nearer the real one than the gap without."], "structure": {"cell": {"a": 7.184, "c": 13.882}, "sites": [["K", "2b", 0, 0, 0], ["Li", "2c", "1/3", "2/3", 0.25], ["Th", "2d", "2/3", "1/3", 0.25], ["Br", "12i", 0.0098, 0.3714, 0.1336]], "relaxed_in": "r²SCAN+rVV10", "starting_structure": "a calculated one from the Alexandria database"}, "values": {"r²SCAN_gap_without_the_coupling_eV": 4.54, "r²SCAN_gap_with_the_coupling_eV": 4.33, "valence_top_at": "Γ", "conduction_bottom_at": "Γ", "valence_spin_splitting_meV": 0, "valence_spin_splitting_coefficient_α_eV_Å": 0, "conduction_spin_splitting_meV": 0, "conduction_spin_splitting_coefficient_α_eV_Å": 0}, "ground_state": {"method": "r²SCAN+rVV10", "program": "dft", "energy_above_hull_meV_per_atom": 24, "magnetic_order": "none"}, "notes_on_the_results": {"notes": ["Without the coupling, neither edge is a threefold level that lies clear of the other bands, so no split-off energy is given."]}, "run_times": {"this_property": ["r²SCAN single point, 2 runs (18 atoms): 16 s (75 k-points) and 21 s (32 k-points) on 4 vCPUs (Intel Xeon).", "r²SCAN single point with band energies, 3 runs (18 atoms, 32 k-points): from 6 s (bands at 24 k-points) to 12 s (bands at 23 k-points) on 16 vCPUs, summing to 25 s.", "r²SCAN+SOC single point with band energies (18 atoms, 32 k-points, with a search for the band edges over many further k-points): 19 s on 16 vCPUs (Intel Xeon).", "Together these used 14 vCPU-minutes."]}}